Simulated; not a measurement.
{"formula": "Rb2Mg2BiSb", "space_group": "P4mm", "property": "effective masses", "method": {"name": "r²SCAN+rVV10 without spin–orbit coupling or phonons, as the bare bands' conductivity masses, averaged over each edge's carriers at 300 K", "program": "The DFT code and BoltzTraP2 26.3.1", "known_error": "Without spin–orbit coupling, masses in compounds of Tl, Pb, Bi, Po or At can be far off, and in our tests on two lead chalcogenides were about four times the measured ones or more."}, "notes": ["A carrier's mass is the harmonic mean over directions.", "The distance to the next band is the least at one k-point, among the states within 0.1 eV of the edge.", "Spin–orbit coupling on its heavy atoms can change the masses markedly.", "Spin–orbit coupling splits a degenerate valence top, and can make the holes' density-of-states mass lighter.", "The remaining notes are on the crystal's structure and ground state.", "Without spin–orbit coupling, the gap in r²SCAN+rVV10 of a compound of Pb, Bi or Po can be far wider than the real one, as it is in PbTe and Bi₂Te₃.", "With spin–orbit coupling a gap in r²SCAN+rVV10 is usually too narrow, so it needn't be nearer the real one than the gap without."], "values": {"electron_mass_mₑ": 0.14, "electron_masses_by_direction_mₑ": {"in the ab plane": 0.13, "along c": 0.15}, "electron_density_of_states_mass_mₑ": 0.13, "effective_density_of_conduction_states_at_300_K_per_cm3": 1.2e+18, "conduction_bottom_at": "Γ", "distance_to_the_next_conduction_band_eV": 0.04, "hole_mass_mₑ": 0.57, "hole_masses_by_direction_mₑ": {"in the ab plane": 0.39, "along c": 6.7}, "hole_density_of_states_mass_mₑ": 2.0, "effective_density_of_valence_states_at_300_K_per_cm3": 6.9e+19, "valence_top_at": "Z", "distance_to_the_next_valence_band_eV": 0.0}, "structure": {"cell": {"a": 4.907, "c": 8.547}, "sites": [["Rb", "1a", 0, 0, 0], ["Rb", "1b", 0.5, 0.5, 0.2933], ["Mg", "2c", 0.5, 0, 0.6514], ["Bi", "1a", 0, 0, 0.4536], ["Sb", "1b", 0.5, 0.5, 0.8398]], "relaxed_in": "r²SCAN+rVV10", "starting_structure": "a calculated one from the Open Quantum Materials Database"}, "ground_state": {"method": "r²SCAN+rVV10", "program": "dft", "energy_above_hull_meV_per_atom": 1, "magnetic_order": "none"}, "notes_on_the_results": {"notes": ["Two bands meet at the valence top, to within 5 meV."]}, "run_times": {"this_property": ["r²SCAN+rVV10 single point with band energies, 2 runs (6 atoms, 75 k-points): 11 s (bands at 1 k-point) and 17 s (bands at 40 k-points) on 4 vCPUs (Intel Xeon).", "r²SCAN+rVV10 single point with band energies, 5 runs (6 atoms, 75 k-points): from 8 s (bands at 244 k-points) to 18 s (bands at 320 k-points) on 16 vCPUs (Intel Xeon), summing to 68 s.", "BoltzTraP2, band interpolation and Boltzmann transport (6 atoms, 4 bands, 637 irreducible k-points): 16 s on 4 vCPUs (AMD EPYC).", "Together these used 21 vCPU-minutes."]}}